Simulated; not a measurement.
{"formula": "K3Cu3Th2S7", "space_group": "Cmcm", "property": "the band gap in LAK, TASK, mTASK or HLE17, semilocal stand-ins for a hybrid", "method": {"name": "a meta-GGA made for gaps, starting from the crystal as relaxed in r²SCAN", "program": "VASP 6.6.1", "settings": {"functional": "TASK"}, "run_in": "TASK", "in_general": "Each meta-GGA is self-consistent on the ground state's structure and magnetic order, without spin–orbit coupling. Against measured gaps, our mean signed errors for s–p semiconductors and for insulators over 4.5 eV were: TASK +0.1 and −0.5 eV, mTASK +0.4 and +0.5, LAK −0.2 and −2.4, HLE17 −0.3 and −1.7, and r²SCAN −0.6 and −2.5. All were low for oxides with empty d shells, and TASK averaged −0.7 in oxides and fluorides. VASP gives the levels, and our own scripts find the band edges. Any check in GPAW calls Libxc through a wrapper of our own for LAK and HLE17, and makes some of its PAW files afresh.", "caveats": ["Its structure was published in Pbcn, which lies within 0.1 Å of Cmcm, the group used here."]}, "structure": {"cell": {"a": 4.057, "b": 14.172, "c": 24.698}, "sites": [["K", "4c", 0, 0.0693, 0.25], ["K", "8f", 0, 0.454, 0.5618], ["Cu", "4c", 0, 0.3417, 0.25], ["Cu", "8f", 0, 0.2627, 0.0372], ["Th", "8f", 0, 0.1904, 0.6418], ["S", "4c", 0, 0.7496, 0.25], ["S", "8f", 0, 0.1427, 0.532], ["S", "8f", 0, 0.1819, 0.1196], ["S", "8f", 0, 0.4346, 0.1728]], "relaxed_in": "r²SCAN", "starting_structure": "a calculated one from the Materials Project"}, "values": {"band_gap_in_TASK_in_eV": 2.2, "excess_of_the_least_direct_gap_over_the_band_gap_in_TASK_in_eV": 0}, "notes_on_the_results": {"notes": ["Band gap in TASK, by VASP, on the structure that r²SCAN gave: 2.20 eV, direct, at the zone-boundary point k = (0, 1, 0). Here k is in the reciprocal axes of the conventional cell.", "Band gap in r²SCAN itself, by our DFT code in the ground state: 1.61 eV, direct, at the zone-boundary point k = (0, 1, 0)."]}, "run_times": {"this_calculation": ["VASP, TASK ground state and band-edge search (30 atoms, 20 k-points): 91 min on 16 vCPUs (AMD EPYC)."]}}